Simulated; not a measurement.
{"material": "amorphous Sb₄₀Ge₂₉Te₃₁", "family": "selector and phase-change alloys", "design": {"base": "Ge", "second": "Sb", "second_percent": 40, "third": "Te", "third_percent": 31, "fourth": null, "fourth_percent": 0}, "nominal_atomic_percent": {"Ge": 29.0, "Sb": 40.0, "Te": 31.0}, "method": "One cell of this glass, which learned potentials quenched from the melt and DFT then relaxed. One cell's values scatter about the glass's. The melts were cooled under a load, which was chosen to bring six trial glasses near their measured densities. So fast a quench leaves more disorder than a real glass has, and the composition may really crystallise or unmix. The cells were relaxed in r²SCAN+rVV10 at one k-point, without spin, first by VASP and then more tightly by our DFT code, which moved this cell's atoms by up to 0.12 Å. The density, the neighbours, the spectrum and HSE06's levels are our DFT code's, of the cells as it left them. The moduli, the formation energy and any dielectric constant are VASP's, of the cells as VASP had left them. A cell counts as relaxed if no force is over 0.15 eV/Å. A learned potential proposes how the ions follow a strain or a field, and directions in which it slides are pinned. That can leave one cell's modulus a fifth too high. The moduli are Voigt's averages, an upper bound. Neighbours are counted within 0.4 Å of the sum of their covalent radii but not across four-membered rings, and their means are over the atoms. The mean bond length averages each kind of bond's median. The formation energy is from the elements' crystals and molecules, whose runs had their own cutoff and k-meshes, with no correction. The electrons' responses are plain r²SCAN's. The spectrum is our DFT code's, of independent electrons on a 2×2×2 mesh, with the empty bands raised by HSE06's shift. Tauc's line is fitted where α is 100,000 to 400,000 per cm. The index is at 1550 nm, from that spectrum alone. The index leaves out the defects' absorption, below the Tauc gap or under 0.25 eV in r²SCAN. A nearly gapless cell's index can be a fifth from the others'. In plain r²SCAN this cell's gap is 0.29 eV at Γ, but 0.01 eV on the spectrum's mesh, so a gap at Γ overstates its band gap.", "check_against_measurements": {"summary": "Against measurements on chalcogenide films and glasses, this method's mean error, and its root-mean-square error in a change, were: density 3% low and 4% (32 cases, and 1 with no value); Young's modulus 14% low and 20% (32 cases); index 7% high and 11% (18 cases); dielectric constant κ 4% high and 24% (8 cases, and 2 with no value); Tauc gap 22% low and 29% (27 cases). Over amorphous materials of all sorts, they were 1% high and 2% for 50 bond lengths, and 1% high and 13% for 53 coordination numbers. Between like materials the Tauc gap did no better than predicting no change. There were too few cases to judge dielectric constant κ. No formation energy or thermal conductivity was compared. The check didn't have our DFT code's relaxation, spectra and levels, so the errors with those are untested.", "properties": {"density": {"bar": "met", "least_change_taken_as_resolved": "10%"}, "Young's modulus": {"bar": "missed, with an error in a change of 20%, against a bar of 13% and 44% for predicting no change", "least_change_taken_as_resolved": "22%"}, "refractive index": {"bar": "missed, with an error in a change of 11%, against a bar of 3.5% and 22% for predicting no change", "least_change_taken_as_resolved": "13%"}, "mean bond length": {"bar": "missed, with an error in a change of 2.7% among films, against a bar of 2% and 22% for predicting no change", "least_change_taken_as_resolved": "4%"}, "mean coordination number": {"bar": "missed, with an error in a change of 13% (15% among films), against a bar of 10% and 69% for predicting no change", "least_change_taken_as_resolved": "17%"}}, "failed": {"Tauc gap, between like materials": "an error in a change of 29%, against a bar of 9% and 24% for predicting no change"}}, "atoms_in_the_cell": {"Ge": 29, "Sb": 40, "Te": 31}, "density_g_per_cm3": 5.933, "youngs_modulus_gpa": null, "mean_coordination": 3.16, "mean_bond_length_angstrom": 2.759, "formation_energy_ev_per_atom": 0.1, "refractive_index": 5.733, "bulk_modulus_gpa": null, "shear_modulus_gpa": null, "hse06_gap_between_levels_at_gamma_ev": 0.411, "failures": ["It gave no response to a field. As VASP had left it, its gap in r²SCAN is under 0.25 eV, which is too narrow for a finite field."], "structure_from_the_learned_potential": {"cubic_cell_side_angstrom": 14.491, "positions_angstrom": {"Ge": [[3.506, 2.393, 3.447], [0.731, 4.131, 12.35], [5.866, 13.741, 5.64], [13.594, 2.317, 12.073], [13.294, 7.736, 12.369], [10.995, 8.08, 11.336], [1.09, 8.014, 6.778], [4.762, 0.976, 8.857], [7.503, 8.767, 5.459], [0.219, 10.124, 5.393], [5.303, 3.716, 4.628], [5.264, 11.975, 4.136], [5.927, 13.471, 9.599], [0.834, 12.972, 8.935], [11.845, 11.47, 9.82], [10.262, 1.83, 13.396], [7.001, 11.157, 2.612], [6.57, 9.78, 13.67], [5.254, 9.93, 5.487], [0.459, 10.652, 13.447], [8.558, 1.079, 7.151], [4.752, 10.345, 7.984], [1.66, 5.894, 5.58], [12.365, 2.798, 14.181], [13.985, 12.911, 13.225], [3.84, 0.025, 6.765], [13.161, 14.387, 4.07], [8.879, 10.02, 3.718], [8.849, 8.829, 14.031]], "Sb": [[7.573, 13.65, 11.664], [6.93, 6.737, 9.4], [11.291, 12.635, 7.398], [9.595, 8.021, 2.011], [12.866, 13.797, 10.945], [5.341, 6.88, 6.939], [0.991, 2.764, 8.206], [4.65, 11.404, 10.657], [1.534, 5.131, 9.937], [12.266, 5.086, 6.926], [10.695, 8.29, 8.682], [0.034, 3.812, 5.647], [9.744, 3.162, 3.058], [10.57, 13.794, 12.757], [5.126, 0.774, 2.057], [8.665, 4.879, 5.123], [9.565, 3.086, 11.11], [11.098, 6.548, 4.692], [11.373, 11.132, 3.378], [11.742, 5.318, 0.307], [3.0, 1.548, 10.786], [2.83, 7.81, 13.671], [12.281, 4.527, 2.996], [5.693, 12.347, 13.544], [8.137, 1.787, 0.505], [13.834, 1.518, 1.647], [1.504, 3.601, 2.08], [1.005, 9.004, 11.38], [4.681, 5.406, 13.363], [13.744, 13.986, 6.754], [12.728, 1.625, 8.413], [3.233, 13.155, 2.833], [2.75, 3.421, 13.989], [14.478, 6.044, 14.04], [4.174, 0.887, 13.43], [2.145, 6.786, 3.111], [7.323, 6.891, 3.471], [7.854, 9.281, 8.349], [10.591, 10.378, 12.628], [2.126, 0.566, 4.809]], "Te": [[13.81, 7.007, 8.584], [6.57, 2.707, 8.145], [8.025, 12.7, 0.783], [9.736, 0.641, 9.597], [7.125, 0.954, 4.193], [10.956, 2.478, 6.208], [4.329, 4.396, 10.702], [14.377, 12.212, 3.138], [7.424, 12.806, 7.545], [5.524, 9.241, 1.55], [5.124, 8.36, 12.013], [11.861, 10.206, 6.024], [12.134, 4.149, 10.736], [2.506, 10.493, 0.489], [9.019, 6.741, 12.393], [3.291, 8.116, 8.537], [8.114, 10.765, 10.918], [6.633, 2.015, 12.545], [2.739, 12.125, 7.15], [10.543, 13.744, 3.909], [14.246, 10.553, 9.082], [2.982, 9.262, 4.318], [2.379, 13.056, 11.209], [3.678, 4.564, 6.694], [8.468, 4.551, 0.863], [9.421, 5.723, 8.43], [4.864, 5.519, 2.651], [12.126, 13.176, 0.559], [12.84, 9.351, 14.468], [13.929, 8.058, 3.781], [1.098, 0.198, 14.261]]}}, "structure_relaxed_by_dft": {"cubic_cell_side_angstrom": 14.517, "positions_angstrom": {"Ge": [[3.47, 2.386, 3.378], [0.694, 4.165, 12.377], [5.881, 13.797, 5.598], [13.606, 2.322, 12.09], [13.499, 7.835, 12.388], [11.131, 8.054, 11.404], [1.009, 7.942, 6.836], [4.814, 0.878, 8.866], [7.375, 8.705, 5.49], [0.264, 10.117, 5.398], [5.321, 3.574, 4.668], [5.287, 12.057, 4.051], [5.826, 13.274, 9.618], [0.799, 12.818, 8.68], [11.974, 11.474, 10.029], [10.227, 1.777, 13.477], [7.08, 11.173, 2.612], [6.695, 9.916, 13.677], [5.187, 10.021, 5.444], [0.568, 10.811, 13.361], [8.52, 1.032, 6.999], [4.583, 10.438, 7.965], [1.665, 5.816, 5.659], [12.353, 2.788, 14.2], [14.035, 13.07, 13.29], [3.836, 0.086, 6.695], [13.438, 14.396, 4.233], [8.886, 9.979, 3.777], [9.0, 8.992, 14.099]], "Sb": [[7.578, 13.672, 11.577], [7.004, 6.712, 9.476], [11.12, 12.414, 7.612], [9.585, 8.039, 2.024], [12.713, 13.986, 11.1], [5.439, 6.845, 6.99], [0.935, 2.71, 8.421], [4.182, 11.299, 10.685], [1.547, 5.111, 9.98], [12.282, 4.962, 6.892], [10.735, 8.273, 8.749], [0.078, 3.693, 5.69], [9.725, 3.295, 2.912], [10.527, 13.725, 12.973], [5.059, 0.786, 1.939], [8.641, 4.892, 5.031], [9.536, 2.964, 11.15], [11.072, 6.525, 4.746], [11.369, 11.162, 3.414], [11.848, 5.373, 0.266], [3.02, 1.723, 10.661], [3.029, 7.793, 13.719], [12.303, 4.604, 2.984], [5.81, 12.447, 13.581], [8.018, 1.819, 0.491], [13.769, 1.54, 1.691], [1.423, 3.63, 2.097], [1.259, 9.071, 11.443], [4.672, 5.35, 13.367], [13.467, 13.983, 7.043], [12.538, 1.793, 8.497], [3.201, 13.168, 2.732], [2.667, 3.456, 14.037], [0.084, 6.102, 14.072], [4.0, 0.893, 13.573], [2.08, 6.76, 3.178], [7.254, 6.928, 3.403], [7.871, 9.283, 8.407], [10.83, 10.412, 12.613], [2.061, 0.577, 4.739]], "Te": [[13.8, 6.904, 8.665], [6.626, 2.631, 8.177], [8.083, 12.773, 0.779], [9.847, 0.563, 9.568], [7.31, 1.004, 4.303], [10.942, 2.39, 6.095], [4.393, 4.507, 10.643], [14.428, 12.116, 3.283], [7.439, 12.843, 7.537], [5.559, 9.31, 1.481], [5.27, 8.5, 11.97], [11.925, 10.158, 6.065], [12.067, 4.156, 10.826], [2.741, 10.883, 0.198], [9.012, 6.898, 12.47], [3.262, 8.142, 8.46], [8.442, 10.897, 10.831], [6.512, 1.886, 12.547], [2.665, 12.159, 6.9], [10.695, 13.751, 4.163], [14.274, 10.467, 9.113], [2.926, 9.327, 4.225], [2.131, 13.394, 10.904], [3.735, 4.545, 6.775], [8.474, 4.617, 0.704], [9.534, 5.678, 8.532], [4.936, 5.401, 2.706], [12.197, 13.189, 0.685], [13.053, 9.443, 14.504], [13.999, 8.088, 3.663], [1.159, 0.117, 0.109]]}}, "structure_as_vasp_had_left_it": {"cubic_cell_side_angstrom": 14.532, "positions_angstrom": {"Ge": [[3.479, 2.382, 3.393], [0.713, 4.179, 12.388], [5.883, 13.795, 5.606], [13.615, 2.346, 12.146], [13.51, 7.855, 12.381], [11.144, 8.066, 11.387], [1.017, 7.951, 6.843], [4.818, 0.87, 8.886], [7.377, 8.704, 5.467], [0.26, 10.122, 5.407], [5.338, 3.59, 4.656], [5.291, 12.053, 4.052], [5.816, 13.269, 9.635], [0.821, 12.84, 8.72], [12.024, 11.573, 10.061], [10.223, 1.791, 13.494], [7.089, 11.19, 2.597], [6.705, 9.926, 13.68], [5.183, 10.01, 5.444], [0.57, 10.83, 13.375], [8.519, 1.028, 7.03], [4.633, 10.437, 7.973], [1.667, 5.822, 5.659], [12.344, 2.8, 14.246], [14.064, 13.102, 13.34], [3.84, 0.08, 6.708], [13.445, 14.396, 4.242], [8.896, 9.981, 3.759], [9.026, 9.019, 14.094]], "Sb": [[7.576, 13.681, 11.595], [7.013, 6.714, 9.492], [11.129, 12.447, 7.626], [9.606, 8.042, 2.0], [12.804, 14.085, 11.141], [5.448, 6.857, 6.997], [0.942, 2.704, 8.422], [4.172, 11.289, 10.74], [1.552, 5.117, 9.977], [12.29, 4.959, 6.901], [10.745, 8.257, 8.725], [0.077, 3.69, 5.691], [9.746, 3.285, 2.911], [10.56, 13.76, 12.951], [5.071, 0.775, 1.953], [8.645, 4.878, 5.036], [9.532, 2.968, 11.152], [11.072, 6.536, 4.756], [11.377, 11.174, 3.416], [11.849, 5.396, 0.273], [3.024, 1.723, 10.686], [3.025, 7.793, 13.725], [12.322, 4.617, 2.993], [5.761, 12.446, 13.553], [8.02, 1.8, 0.511], [13.77, 1.55, 1.723], [1.423, 3.635, 2.118], [1.263, 9.097, 11.439], [4.688, 5.356, 13.384], [13.504, 13.988, 7.046], [12.562, 1.779, 8.507], [3.196, 13.17, 2.735], [2.675, 3.463, 14.065], [0.082, 6.124, 14.077], [4.007, 0.89, 13.595], [2.062, 6.765, 3.168], [7.273, 6.918, 3.385], [7.884, 9.275, 8.377], [10.84, 10.45, 12.566], [2.059, 0.569, 4.751]], "Te": [[13.82, 6.904, 8.677], [6.627, 2.636, 8.206], [8.065, 12.787, 0.743], [9.854, 0.551, 9.582], [7.305, 1.002, 4.317], [10.939, 2.391, 6.108], [4.404, 4.51, 10.653], [14.445, 12.122, 3.284], [7.444, 12.846, 7.552], [5.569, 9.312, 1.475], [5.278, 8.501, 11.969], [11.928, 10.177, 6.078], [12.079, 4.144, 10.829], [2.742, 10.873, 0.213], [9.033, 6.908, 12.477], [3.262, 8.152, 8.475], [8.454, 10.913, 10.809], [6.521, 1.879, 12.569], [2.686, 12.162, 6.936], [10.696, 13.768, 4.169], [14.282, 10.485, 9.128], [2.913, 9.333, 4.218], [2.142, 13.402, 10.963], [3.747, 4.55, 6.769], [8.475, 4.613, 0.705], [9.546, 5.662, 8.539], [4.924, 5.426, 2.695], [12.187, 13.22, 0.69], [13.058, 9.465, 14.498], [13.991, 8.097, 3.668], [1.168, 0.137, 0.148]]}}, "notes_on_the_results": {"why_null": "Values of youngs_modulus_gpa, bulk_modulus_gpa and shear_modulus_gpa that aren't known to be sound are left out."}, "run_times": ["melt and quench on a learned NEP in LAMMPS, and an anneal on PET-MAD-S 1.6, 6 runs (100 atoms): 920 to 1,494 s each on 4 vCPUs (AMD EPYC).", "r²SCAN+rVV10 relaxation in our DFT code, 6 runs (100 atoms): 59 to 252 s each on 8 vCPUs (AMD EPYC).", "r²SCAN optical spectrum and HSE06 levels in our DFT code, 6 runs (100 atoms): 117 to 228 s each on 16 vCPUs (AMD EPYC)."]}